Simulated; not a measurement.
{"formula": "Ca2Pd4Sb3As", "space_group": "P-4m2", "property": "electric field gradients and quadrupole couplings", "method": {"name": "r²SCAN", "program": "dft", "known_error": "In our tests on 74 crystals, 83 quadrupole couplings of various elements lay typically 10% from the measured ones, and within 25% four times in five, though small ones can be far off."}, "notes": ["The gradients are for atoms at rest. Vzz is the tensor's principal value of largest size. A coupling is the size of eQVzz/h, for the isotope's tabulated quadrupole moment Q (Stone, IAEA, INDC(NDS)-0833, 2021). A site's number counts its element's sites in the structure's order.", "Spin–orbit coupling is left out, which can move the gradients at and beside Sb. In our tests it moved some heavy elements' by next to nothing, and Bi's in Bi₂Se₃ by over half."], "caution": "Some of these results are doubtful; see the notes after them.", "structure": {"cell": {"a": 4.522, "c": 10.663}, "sites": [["Ca", "2g", 0, 0.5, 0.2481], ["Pd", "1a", 0, 0, 0], ["Pd", "1b", 0.5, 0.5, 0], ["Pd", "2g", 0, 0.5, 0.6243], ["Sb", "1c", 0.5, 0.5, 0.5], ["Sb", "2g", 0, 0.5, 0.8664], ["As", "1d", 0, 0, 0.5]], "relaxed_in": "r²SCAN", "starting_structure": "a calculated one from the Alexandria database"}, "values": {"sites": {"Ca": {"Vzz_1e21_V_per_m2": 0.5, "asymmetry": 0.39, "isotope": "43Ca", "quadrupole_coupling_size_MHz": 0.49, "highest_NQR_line_MHz": 0.103}, "Pd1": {"Vzz_1e21_V_per_m2": null}, "Pd2": {"Vzz_1e21_V_per_m2": null}, "Pd3": {"Vzz_1e21_V_per_m2": null}, "Sb1": {"Vzz_1e21_V_per_m2": -15.9, "asymmetry": 0.0, "isotope": "121Sb", "quadrupole_coupling_size_MHz": 209, "highest_NQR_line_MHz": 62.6}, "Sb2": {"Vzz_1e21_V_per_m2": -1.32, "asymmetry": 0.93, "isotope": "121Sb", "quadrupole_coupling_size_MHz": 17.4, "highest_NQR_line_MHz": 4.65}, "As": {"Vzz_1e21_V_per_m2": -10.5, "asymmetry": 0.0, "Vzz_axis": "along c", "isotope": "75As", "quadrupole_coupling_size_MHz": 79.3, "highest_NQR_line_MHz": 39.6}}}, "ground_state": {"method": "r²SCAN", "program": "dft", "energy_above_hull_meV_per_atom": 42, "magnetic_order": "none"}, "notes_on_the_results": {"notes": ["In 10²¹ V/m², Vzz comes out as +0.49 (asymmetry 0.00) at Pd1, +0.25 (asymmetry 0.00) at Pd2 and −1.21 (asymmetry 0.04) at Pd3. That isn't given as a value, since it's what is left of large parts that cancel, on which our codes have disagreed.", "By Löwdin's projections, As's p orbital along the axis of Vzz holds 1.34 electrons, and the two across it 1.12 each on average. These counts move charge from anions to cations, so they compare only between sites with like neighbours, and to about 0.03 electron. In our tests such counts followed large changes of a gradient, but not always those of about 10%.", "At Ca, Sb1 and Sb2, a coarser mesh of k-points may change the gradient by up to a quarter, or by 0.04 × 10²¹ V/m² where it is small.", "Where the asymmetry is near 1, Vzz's sign and axis say little."]}, "run_times": {"this_property": ["r²SCAN single point with electric field gradients (10 atoms, 1,800 k-points): 30 s on 16 vCPUs (AMD EPYC).", "r²SCAN single point with electric field gradients (10 atoms, 800 k-points): 52 s on 4 vCPUs (AMD EPYC).", "r²SCAN single point (10 atoms, 384 k-points): 49 s on 4 vCPUs (AMD EPYC).", "Together these used 15 vCPU-minutes."]}}